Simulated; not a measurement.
{"subject": "a clean grain boundary", "material": "MgO (rock salt)", "boundary": "Σ19 (532)[-111] symmetric tilt boundary", "method": "Plane-wave PAW DFT in our DFT code, at 0 K, without vibrations or spin–orbit coupling. The cell is a periodic bicrystal of 178 atoms, with two equivalent boundaries about 16 Å apart. r²SCAN relaxed its atoms (to 0.01 eV/Å, from a shaken start in place of the program's test for saddles) and its third vector, with the other two held at r²SCAN's bulk lattice. The boundary's energy is the bicrystal's excess over the perfect crystal, on the same k-points in the plane. The work of separation is the energy to part one boundary into two faces in the same repeat, so it has no plastic work and no larger reconstruction. The faces are as the cut leaves them, and may keep part of the boundary. r²SCAN relaxed the faces on a coarser mesh, and their energy is on the bicrystal's. The values in HSE06 and PBEsol are single points on r²SCAN's structures, scaled evenly to each method's own bulk volume. The bicrystal's mesh has 8 k-points (6 in HSE06), a Gaussian smearing of 0.01 eV is extrapolated to none, and the smooth cutoff's middle is 540 eV in r²SCAN, 510 eV in HSE06 and 510 eV in PBEsol. The search for lower electronic states was on for these energies.", "search": "Potentials only proposed the structures. 961 trials, many with annealing, varied the grains' slide and the boundary's number of atoms, in one coincidence cell alone, at the crystal's own composition. Most ran on the learned potential NEP89, and the learned potential PET-MAD ranked the best. The first two searches, which were independent, ended on the same energy. r²SCAN relaxed 3 candidates, and this is the lowest that ended soundly, or the simplest within 0.003 J/m² plus 0.7% of it. The cut is the weakest that the potential found among 108 flat and wavy ones.", "lab_check": "Too few measurements could be compared to pass or fail our energies of oxides' boundaries. The mean error of r²SCAN was 0.83 J/m² for 2 loosely measured polycrystals, MgO and Al₂O₃ (45% of their size). Two or three ordered boundaries stood for each.", "our_tests": "These are of samples from all our crystals. Of 62 boundaries searched again, about three times as long and from other seeds, 4 fell by 3 to 5% in energy and no other by over 1%. In 30, grains 1.7 times as thick changed the energy by 1.3% on average (at most 6.5%), and the excess volume by 0.03 Å (10% of its mean). Relaxing 13 again, with no symmetry and the program's own tolerances and test for saddles, left 12 within 0.5%, while one grain of the other transformed. On six, VASP's r²SCAN was within 3% of our DFT code's in the work of separation, and in the energy within 4%, or 0.003 J/m² for a twin of 0.02.", "doubts": ["Its work of separation is an upper bound, as a larger repeat or a further search may find a weaker cut."], "geometry": {"relation": "The upper grain is the lower one turned by 180° about the boundary's normal.", "disorientation_deg": 46.8, "lower_grain's_directions": {"x": "[-111]", "y": "[1-78]"}, "r²SCAN_lattice_constants_A": [4.204, 4.204, 4.204], "in_series": ["symmetric tilt about [-111], at 46.8° (the tilt angle, which is 0° on (110))"]}, "boundary_energy_J_m2": {"r²SCAN": 2.684, "HSE06": 2.624, "PBEsol": 2.52}, "work_of_separation_J_m2": {"r²SCAN": 1.98, "HSE06": 1.74, "PBEsol": 1.85}, "agreement": "The methods agree on the sign of the boundary's energy, and span 6% of r²SCAN's value. The methods agree on the sign of the work of separation, and span 12% of r²SCAN's value.", "r²SCAN_plain_faces": {"about": "r²SCAN relaxed the perfect crystal's slab, 14 Å thick or more and in its smallest repeat, at the flat cut on this plane that the potential found weakest. Where the grains' planes differ, it's the mean of their two slabs. Those faces may be polar, and then lie far above the reconstructed ones that a real crystal would have. The work to those faces is the work of that cleaving less the boundary's energy.", "work_of_cleaving_the_perfect_crystal_J_m2": 6.09, "work_of_separation_to_those_faces_J_m2": 3.41}, "r²SCAN_form": {"about": "A bond joins unlike atoms within 2.63 Å, so any between like atoms go uncounted. An atom is disturbed if its nearest shells, of twelve or more atoms, lie, as a root mean square, over a tenth of the shortest bond from their places in either grain. A hole's radius is the distance from its middle to the nearest nucleus. Counts are for one boundary.", "excess_volume_A3_per_A2": 0.73, "repeat_in_coincidence_cells": 1, "repeat's_area_A2": 54.5, "the_boundary's_plane_is": "a mirror", "disturbed_atoms_per_nm2": 69.8, "net_bonds_missing_per_nm2": 22.0, "bonds_cut_in_separation_per_nm2": 25.7, "shortest_distances_A": {"bicrystal": {"Mg–Mg": 2.52, "Mg–O": 1.96, "O–O": 2.52}, "bulk": {"Mg–Mg": 2.97, "Mg–O": 2.1, "O–O": 2.97}}, "roomiest_hole's_radius_A": {"bicrystal": 2.16, "bulk": 1.82}}, "r²SCAN_sites": {"about": "The 12 most disturbed of the boundary's unlike sites, and then the bulk's.", "columns": ["element", "height_over_the_boundary_A", "in_each_repeat", "bonds", "shortest_bond_A", "mean_bond_A", "voronoi_volume_A3", "bader_charge_e"], "rows": [["Mg", 0.0, 1, 4, 1.99, 2.02, 12.7, 1.73], ["O", 0.0, 1, 4, 2.02, 2.05, 12.9, -1.72], ["Mg", 0.0, 1, 5, 2.08, 2.21, 12.8, 1.76], ["O", 0.0, 1, 5, 2.06, 2.24, 13.1, -1.74], ["Mg", 0.0, 1, 5, 2.0, 2.05, 10.4, 1.72], ["O", 0.0, 1, 5, 2.02, 2.05, 10.3, -1.72], ["Mg", 1.26, 2, 5, 1.97, 2.03, 9.9, 1.72], ["Mg", 1.42, 2, 5, 2.02, 2.11, 11.6, 1.73], ["O", 1.26, 2, 5, 1.96, 2.02, 9.8, -1.72], ["O", 1.4, 2, 5, 1.99, 2.1, 11.4, -1.73], ["Mg", 2.21, 2, 5, 1.96, 2.05, 10.0, 1.73], ["O", 2.17, 2, 5, 1.98, 2.05, 10.4, -1.73], ["Mg", "bulk", null, 6, 2.1, 2.1, 9.3, 1.74], ["O", "bulk", null, 6, 2.1, 2.1, 9.3, -1.74]]}, "band_edges_eV": {"about": "The bicrystal's levels are of its sampled k-points alone, which can miss their extremes by tenths of an eV, and a level within about 0.05 eV of an edge can't be told from it. The grains' edges are the perfect crystal's, aligned by the potentials at the atoms in their middles, and where the grains differ, the edge nearer to midgap is taken, and their offset alone narrows the cell's gap. A level beyond its edge, or a gap wider than the crystal's, comes from that sampling or the thin grains, and means only that no level was found in the gap there.", "r²SCAN": {"gap": 3.83, "the_perfect_crystal's_gap": 5.69, "highest_filled_level_over_the_valence_edge": 0.37, "lowest_empty_level_over_the_conduction_edge": -1.47}, "HSE06": {"gap": 4.77, "the_perfect_crystal's_gap": 6.55, "highest_filled_level_over_the_valence_edge": 0.29, "lowest_empty_level_over_the_conduction_edge": -1.46}, "PBEsol": {"gap": 3.08, "the_perfect_crystal's_gap": 4.62, "highest_filled_level_over_the_valence_edge": 0.34, "lowest_empty_level_over_the_conduction_edge": -1.17}}, "r²SCAN_other_forms": [{"repeat_in_coincidence_cells": 1, "boundary_energy_J_m2": 2.704, "excess_volume_A3_per_A2": 0.9}, {"repeat_in_coincidence_cells": 1, "boundary_energy_J_m2": 2.756, "excess_volume_A3_per_A2": 0.53}], "r²SCAN_structure": {"about": "The relaxed bicrystal, in Cartesian Å. One boundary lies at z = 15.96, and the other at about -1.", "cell": [[7.281, 0.0, 0.0], [-2.427, 7.481, 0.0], [-0.005, -4.134, 31.808]], "atoms": ["Mg 0.24 4.41 0.03", "O 3.86 4.40 0.04", "O 3.65 1.47 0.68", "Mg -0.02 1.46 0.73", "O 1.17 6.00 0.91", "Mg 4.80 6.00 0.93", "Mg 4.92 3.03 1.27", "O 1.27 3.04 1.30", "Mg 4.85 0.08 1.51", "O 1.21 0.08 1.54", "O -1.22 4.66 1.94", "Mg 2.41 4.67 1.95", "Mg 2.47 1.67 2.35", "O 6.09 1.66 2.36", "Mg -0.01 6.18 2.61", "O 3.63 6.19 2.61", "O 3.65 3.27 2.97", "Mg 0.00 3.27 2.97", "O 3.63 0.28 3.33", "Mg -0.01 0.28 3.34", "Mg 4.86 4.82 3.65", "O 1.21 4.82 3.65", "O 1.22 1.86 4.00", "Mg 4.86 1.86 4.00", "O -1.22 6.40 4.33", "Mg 2.42 6.40 4.33", "Mg 2.43 3.45 4.68", "O -1.21 3.45 4.68", "Mg 2.43 0.49 5.02", "O 6.07 0.48 5.03", "O 3.64 5.02 5.36", "Mg 0.00 5.02 5.36", "O 3.64 2.07 5.70", "Mg 0.00 2.07 5.70", "O 1.21 6.59 6.05", "Mg 4.85 6.59 6.05", "O 1.21 3.64 6.38", "Mg 4.85 3.64 6.38", "O 1.21 0.69 6.72", "Mg 4.85 0.69 6.73", "O -1.22 5.22 7.07", "Mg 2.43 5.22 7.07", "Mg 2.43 2.26 7.41", "O 6.07 2.26 7.41", "Mg 2.43 -0.69 7.75", "O 6.07 -0.69 7.75", "O 3.64 3.84 8.09", "Mg 0.00 3.84 8.09", "Mg 0.00 0.89 8.43", "O 3.64 0.89 8.43", "Mg 4.85 5.41 8.77", "O 1.21 5.41 8.78", "Mg 4.86 2.46 9.11", "O 1.22 2.46 9.12", "O 1.21 -0.48 9.44", "Mg 4.85 -0.49 9.45", "O -1.22 4.03 9.79", "Mg 2.42 4.03 9.80", "Mg 2.44 1.08 10.14", "O 6.08 1.08 10.14", "Mg -0.01 5.62 10.48", "O 3.63 5.62 10.48", "O 3.64 2.66 10.82", "Mg 0.00 2.66 10.83", "Mg 0.01 -0.28 11.13", "O 3.65 -0.28 11.15", "Mg 4.85 4.21 11.51", "O 1.20 4.21 11.51", "O 1.23 1.29 11.86", "Mg 4.86 1.30 11.87", "O -1.24 5.83 12.11", "Mg 2.39 5.82 12.13", "Mg 2.44 2.81 12.53", "O -1.21 2.82 12.54", "O 6.07 -0.08 12.94", "Mg 2.44 -0.08 12.96", "O 3.58 4.44 13.18", "Mg -0.07 4.45 13.20", "Mg 0.06 1.48 13.54", "O 3.68 1.48 13.57", "Mg 0.02 -1.46 13.75", "O 3.64 -1.47 13.79", "O 0.99 3.08 14.44", "Mg 4.62 3.07 14.45", "Mg 4.82 0.09 14.54", "O 1.16 0.13 14.56", "O -1.34 4.68 14.70", "Mg 2.35 4.67 14.70", "O 3.26 3.39 15.96", "O 5.33 -1.25 15.96", "Mg 1.87 1.83 15.96", "Mg 1.49 -1.24 15.96", "Mg -0.41 3.43 15.96", "O 5.61 1.81 15.96", "Mg 2.35 4.67 17.22", "O -1.35 4.68 17.22", "O 1.16 0.13 17.36", "Mg 4.82 0.09 17.37", "Mg 4.62 3.07 17.47", "O 0.99 3.08 17.48", "O 3.63 -1.47 18.12", "Mg 0.02 -1.46 18.17", "O 3.68 1.48 18.34", "Mg 0.05 1.48 18.37", "Mg -0.07 4.45 18.71", "O 3.58 4.44 18.74", "Mg 2.43 -0.08 18.95", "O 6.07 -0.08 18.98", "O -1.21 2.82 19.38", "Mg 2.44 2.81 19.39", "Mg 4.81 -1.66 19.79", "O 1.19 -1.65 19.80", "Mg 4.86 1.30 20.04", "O 1.22 1.29 20.05", "O 1.20 4.21 20.40", "Mg 4.85 4.21 20.41", "O 3.64 -0.28 20.77", "Mg 0.01 -0.28 20.78", "Mg 0.00 2.66 21.09", "O 3.64 2.66 21.09", "O 6.06 -1.86 21.44", "Mg 2.42 -1.86 21.44", "O -1.21 1.08 21.77", "Mg 2.43 1.08 21.77", "Mg 2.42 4.03 22.12", "O -1.22 4.03 22.12", "Mg 4.85 -0.48 22.47", "O 1.21 -0.48 22.47", "O 1.21 2.46 22.79", "Mg 4.85 2.46 22.80", "O 3.64 -2.07 23.14", "Mg 0.00 -2.07 23.14", "O 3.64 0.89 23.49", "Mg 0.00 0.89 23.49", "O 3.64 3.83 23.81", "Mg 0.00 3.83 23.82", "O 6.07 -0.68 24.16", "Mg 2.43 -0.68 24.17", "Mg 2.42 2.27 24.51", "O -1.22 2.27 24.51", "Mg 4.86 -2.27 24.84", "O 1.22 -2.27 24.85", "O 1.21 0.69 25.20", "Mg 4.85 0.69 25.20", "Mg 4.84 3.63 25.50", "O 1.21 3.63 25.52", "Mg 0.00 -0.86 25.88", "O 3.65 -0.86 25.88", "O 3.62 2.06 26.23", "Mg -0.01 2.05 26.24", "O 6.09 -2.48 26.48", "Mg 2.47 -2.47 26.50", "Mg 2.41 0.54 26.90", "O -1.22 0.53 26.91", "O -1.22 3.43 27.30", "Mg 2.42 3.43 27.33", "O 1.27 -1.09 27.55", "Mg 4.92 -1.10 27.57", "Mg 4.80 1.87 27.92", "O 1.17 1.87 27.94", "Mg -0.02 -2.67 28.12", "O 3.64 -2.66 28.16", "O 3.86 0.27 28.80", "Mg 0.23 0.27 28.82", "Mg 0.03 3.25 28.91", "O 3.69 3.22 28.93", "O 6.19 -1.33 29.07", "Mg 2.50 -1.33 29.07", "O -0.76 1.54 30.33", "O 1.95 -2.89 30.33", "Mg 5.79 -2.89 30.33", "Mg 5.26 -0.09 30.33", "O 1.59 -0.04 30.33", "Mg 2.98 1.52 30.33", "Mg 2.50 -1.33 31.59", "O 6.19 -1.33 31.59", "O 3.69 3.22 31.72", "Mg 0.03 3.25 31.74"]}, "run_times": ["search for the boundary's low forms, on the learned potential NEP89 (in LAMMPS) and the learned potential PET-MAD, 2 runs: 711 to 1,213 s each on 16 vCPUs (AMD EPYC, Intel Xeon).", "r²SCAN relaxation of the bulk, in our DFT code (2 atoms): 5 s on 16 vCPUs (AMD EPYC).", "r²SCAN relaxation of one form of the boundary, with single points of it and of the perfect crystal, in our DFT code, 3 runs (178 atoms): 129 to 180 s each on 16 vCPUs (AMD EPYC, Intel Xeon).", "r²SCAN single points of the bicrystal and the perfect crystal, in our DFT code (178 atoms): 168 s on 32 vCPUs (Intel Xeon).", "search for the weakest cut, on the learned potential PET-MAD (178 atoms): 280 s on 16 vCPUs (AMD EPYC).", "r²SCAN relaxation and single point of the cleaved cell, in our DFT code (178 atoms): 304 s on 32 vCPUs (AMD EPYC).", "HSE06 relaxation of the bulk, in our DFT code (2 atoms): 25 s on 16 vCPUs (AMD EPYC).", "HSE06 single points of the bicrystal and the perfect crystal, in our DFT code (178 atoms): 93 s on one H100.", "HSE06 single point of the cleaved cell, in our DFT code (178 atoms): 98 s on one H100.", "PBEsol relaxation of the bulk, in our DFT code (2 atoms): 5 s on 16 vCPUs (AMD EPYC).", "PBEsol single points of the bicrystal and the perfect crystal, in our DFT code (178 atoms): 244 s on 16 vCPUs (Intel Xeon).", "PBEsol single point of the cleaved cell, in our DFT code (178 atoms): 15 s on one H100.", "r²SCAN single points of the bicrystal and the perfect crystal, in our DFT code, 2 runs (178 atoms): 15 to 16 s each on one H100.", "search for the perfect crystal's weakest flat cut, on the learned potential PET-MAD (84 atoms): 38 s on 8 vCPUs (AMD EPYC).", "r²SCAN relaxation and single point of the cleaved cell, in our DFT code (84 atoms): 69 s on 16 vCPUs (AMD EPYC)."]}